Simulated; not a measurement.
{"formula": "In3SeS3", "space_group": "I-43m", "property": "Bader charges", "method": {"name": "r²SCAN, with Bader's analysis of the density", "program": "our DFT code", "known_error": "In our tests on over 100 crystals, our DFT code's and VASP's mean charges of an element differed by 0.01 e in the median, and by about 0.3 e at most, in perchlorates, where our DFT code's match a calculation with all the electrons."}, "notes": ["A Bader charge is not an oxidation state: in a salt it's usually smaller, and in an alloy it also counts how the atoms share the space.", "Our own script averages the atoms' charges, and gives any maximum of the density on a bond between two like atoms of a non-metal or metalloid to those atoms.", "Electrons between the atoms, as in an electride, count as an atom's unless the density has a maximum there."], "structure": {"cell": {"a": 10.923}, "sites": [["In", "24g", 0.1248, 0.1248, 0.3692], ["Se", "8c", 0.1239, 0.1239, 0.1239], ["S", "24g", 0.1255, 0.1255, 0.6147]], "relaxed_in": "r²SCAN", "starting_structure": "a calculated one from the Alexandria database"}, "values": {"mean_charges_e": {"In": 1.25, "Se": -0.68, "S": -1.03}, "mean_basin_volumes_Å3": {"In": 16.7, "Se": 33.7, "S": 26.3}}, "ground_state": {"method": "r²SCAN", "program": "our DFT code", "energy_above_hull_meV_per_atom": 71, "magnetic_order": "none"}, "notes_on_the_results": {"notes": ["The remaining notes are on the crystal's structure and ground state.", "The ground state's Fermi level lies about 1.2 eV above a gap of about 0.7 eV, with 4 electrons between them for every 28 atoms."]}, "run_times": {"this_property": ["Our DFT code, r²SCAN single point with Bader charges (28 atoms, 6×6×6 k-mesh): 31 s on 16 vCPUs (AMD EPYC)."]}}